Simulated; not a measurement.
{"formula": "CaAg6F8", "space_group": "R-3", "property": "Seebeck coefficient against doping and temperature", "of": {"carriers": "holes"}, "method": {"name": "Boltzmann equation at a constant relaxation time, on HSE06's bands with spin–orbit coupling, as our own script fitted them to its levels and r²SCAN's", "program": "The DFT code and BoltzTraP2 26.3.1", "known_error": "In our only tests with gaps over 1 eV in r²SCAN, on three oxides and TiCoSb, whose gaps reach 2.2 eV, it fell short of all 14 measured coefficients, typically by a third."}, "notes": ["BoltzTraP2 interpolated the bands from 81 k-points that symmetry leaves distinct, and misses further points near the edges by about 1 meV.", "Each mass is that of one parabolic band with as many holes and the same conductivity or Seebeck coefficient.", "The values without an axis are for grains of all orientations side by side.", "While one sign of carrier conducts, the coefficient depends on how the relaxation time changes with energy, and not on its length. The second set of values has scattering in proportion to the density of states, which in doped crystals missed measurements by more, nearly always falling short, and sometimes had the wrong sign.", "Doping only moves the Fermi level in the static crystal's bands, which is crude at 10²¹ per cm³. Phonon drag and polarons are left out, and whether the crystal can be so doped or so heated isn't calculated.", "The remaining notes are on the crystal's structure and ground state.", "r²SCAN puts Cu's and Ag's filled d levels too high, so such a compound's gap is typically 1 to 2 eV too narrow, and can close."], "caution": "Some of these results are doubtful; see the notes after them.", "structure": {"cell": {"a": 9.761, "c": 7.941}, "sites": [["Ag", "18f", -0.006, 0.2221, 0.3642], ["Ca", "3a", 0, 0, 0], ["F", "6c", 0, 0, 0.3049], ["F", "18f", 0.0472, 0.8031, 0.1074]], "relaxed_in": "r²SCAN", "starting_structure": "a calculated one from the Alexandria database"}, "values": {"net_doping_per_cm3": [1e+18, 1e+19, 1e+20, 1e+21], "seebeck_coefficient_microvolt_per_K": {"300 K": [788, 590, 391, 192], "600 K": [833, 635, 436, 237], "900 K": [865, 666, 468, 269]}, "seebeck_coefficient_with_scattering_by_density_of_states_microvolt_per_K": {"300 K": [756, 558, 360, 164], "600 K": [817, 618, 420, 221], "900 K": [854, 656, 458, 259]}, "seebeck_coefficient_by_axis_microvolt_per_K": {"a": {"300 K": [799, 600, 402, 202], "600 K": [838, 640, 441, 241], "900 K": [864, 666, 467, 268]}, "c": {"300 K": [760, 561, 362, 162], "600 K": [817, 619, 420, 222], "900 K": [866, 668, 469, 272]}}, "conductivity_over_relaxation_time_1e18_per_ohm_m_s": {"300 K": [0.0014, 0.014, 0.14, 1.3], "600 K": [0.00078, 0.0078, 0.078, 0.73], "900 K": [0.00052, 0.0052, 0.052, 0.49]}, "conductivity_over_relaxation_time_by_axis_1e18_per_ohm_m_s": {"a": {"300 K": [0.0015, 0.015, 0.15, 1.4], "600 K": [0.00091, 0.0091, 0.091, 0.86], "900 K": [0.00061, 0.0061, 0.061, 0.58]}, "c": {"300 K": [0.0011, 0.011, 0.11, 0.96], "600 K": [0.00053, 0.0053, 0.052, 0.47], "900 K": [0.00034, 0.0034, 0.033, 0.31]}}, "fermi_level_below_the_valence_band_top_eV": {"300 K": [-0.19, -0.13, -0.07, 0.0], "600 K": [-0.43, -0.31, -0.19, -0.07], "900 K": [-0.68, -0.51, -0.33, -0.14]}, "conductivity_mass_in_electron_masses": {"300 K": [20, 20, 20, 22], "600 K": [36, 36, 36, 39], "900 K": [54, 54, 54, 57]}, "seebeck_mass_in_electron_masses": {"300 K": [9.8, 9.8, 9.7, 8.9], "600 K": [6.9, 6.9, 6.9, 6.6], "900 K": [5.9, 5.9, 5.9, 5.7]}, "highest_power_factor_over_relaxation_time_1e10_W_per_m_K2_s": {"300 K": 4.6, "600 K": 4.1, "900 K": 3.6}, "doping_at_that_power_factor_per_cm3": {"300 K": 1e+21, "600 K": 1e+21, "900 K": 1e+21}, "seebeck_coefficient_at_that_power_factor_microvolt_per_K": {"300 K": 195, "600 K": 237, "900 K": 269}, "gap_of_these_bands_eV": 2.36}, "ground_state": {"method": "r²SCAN", "program": "dft", "energy_above_hull_meV_per_atom": 63, "magnetic_order": "none"}, "notes_on_the_results": {"notes": ["The holes are so heavy that they may hop rather than move in bands, which the calculation assumes.", "The bands are r²SCAN's, corrected by a fit to HSE06's own levels at 36 k-points. Near the edges the fit misses a point that is left out of it by about 2 meV, on average.", "The bands have a gap of 2.36 eV, against a gap of 1.05 eV in r²SCAN with spin–orbit coupling.", "Within 0.3 eV of their top, the valence bands have maxima at Γ (one valley), at the zone-boundary point k = (0.5, 0, 0.5) (3 valleys, 0.09 eV lower), at a point near k = (0.46, 0.25, 0.21) (one valley, 0.20 eV lower), at Γ (one valley, 0.25 eV lower) and further off at other points. Here k is in the reciprocal axes of the conventional cell. Valleys with a barrier of under 15 meV between them count as one.", "The highest power factor is sought among the dopings of 10¹⁷ to 10²¹ per cm³ that give the coefficient the carriers' own sign, and leave the Fermi level within 0.5 eV of the gap. At 600 and 900 K it is still rising at one of those limits."]}, "run_times": {"this_property": ["r²SCAN+SOC single point with band energies, 4 runs (15 atoms, 54 k-points): from 8 s (bands at 19 k-points) to 45 s (bands at 48 k-points) on 16 vCPUs, summing to 83 s.", "Gaussian-process model of a hybrid's correction to the bands, 3 runs: 2 s each on 4 vCPUs (AMD EPYC), summing to 6 s.", "HSE06+SOC single point with band energies, 4 runs (15 atoms, 3×3×3 k-mesh, light settings): from 1.7 min (bands at 6 k-points) to 3.0 min (bands at 9 k-points) on 32 vCPUs (Intel Xeon), summing to 9.0 min.", "BoltzTraP2, band interpolation and Boltzmann transport (15 atoms, 19 bands, 81 irreducible k-points): 13 s on 4 vCPUs (AMD EPYC).", "BoltzTraP2, band interpolation and search for valleys (15 atoms, 19 bands, 81 irreducible k-points): 4 s on 4 vCPUs (AMD EPYC).", "Together these used 5.2 vCPU-hours."]}}